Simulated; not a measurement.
{"material": "amorphous P₀.₆Zr₀.₄O₂.₃ on monolayer WS₂", "family": "amorphous insulators on monolayer channels", "design": {"channel": "WS2", "host": "P", "guest": "Zr", "share": 0.4, "nitrogen": 0}, "what": "one periodic stack of amorphous P₀.₆Zr₀.₄O₂.₃ and monolayer WS₂, with two interfaces", "formula": "W12Zr15H8O89P22S24", "method": "A stack is periodic, with one perfect trigonal prismatic sheet of 12 formula units between the two faces of a film of the insulator. The film was melted and quenched alone by the learned potential PET-MAD, with every mass set to 25 u, and four hydrogens on each face, which extra anions balance (two H₂O in an oxide). Restraints kept it within 21 Å, the anions apart, and each hydrogen on an anion near its face. That potential, with D3's dispersion, laid the sheet on the film and set the stack's height. Then r²SCAN+rVV10 relaxed its atoms for up to about eight steps at Γ, and r²SCAN at one other k-point lined up the sheet and the film's middle by the potentials at their atoms. The insulator's edges are medians over 6 cells of the glass alone, which PET-MAD quenched and r²SCAN relaxed. They are from PBE0 with 1/ε∞ of exact exchange, in one snapshot of PET-MAD's zero-point and 300 K vibrations. The sheet is cut from the 2H crystal, as r²SCAN+rVV10 relaxes that. Its edges are the free sheet's in HSE06, each moved as spin–orbit coupling moves r²SCAN's. The code is our DFT code, but for the crystal, the spin–orbit shifts and the glass's ε∞, which are VASP's.", "check_against_measurements": {"summary": "This method failed its check, against 20 barriers for holes by photoemission on MoS₂ and WS₂ of one or more layers. A change of insulator was 1.31 eV off (root mean square), where 0.5 was allowed and predicting no change gives 1.28. The values were 1.0 eV off, and the worst, one each of TiO₂ and ZnO, 2.5 eV. Three changes of channel on silica were 0.95 eV off, against 0.57. Six conduction edges by internal photoemission were from 0.4 eV too low to 1.4 eV too high. These figures are from before hydrogen was tethered to the anions in the melt. The channel's gap, which the barrier for electrons subtracts, is unchecked, as are the density, the permittivity and the bonds.", "properties": {}}, "caveats": ["The barriers rest on the dipoles of the film's faces, which the potential and the assumed amount of hydrogen set, and the standard errors leave that out. The potential feels no long-range field, and nothing keeps a film unpolarised. So a stack's barriers are for the film's middle, between faces whose own can differ by 2 eV. An insulator that is grown on a sheet may meet it quite differently, and its screening of the sheet's gap isn't included.", "A stack has a gap if r²SCAN gives it over 0.3 eV at its one k-point. The others are averaged in, and the mean is unsound if they are the majority.", "By our own rule, a cell is partly crystallised if its cations' strongest Bragg peak is over half a perfect crystal's. Glassy ones have 0.15 to 0.4 of it, and some lie between.", "The hybrid's gaps of these glasses can miss those of real films by about 2 eV either way. Silica's is 9.9 eV against a measured 8.9 (Afanas'ev and Stesmans, 2000).", "The quick quench leaves defects in some films, such as molecules of water, or silicon with under four anions."], "this_stack": {"electron_barrier_ev": 0.74, "hole_barrier_ev": 4.752, "r2scan_gap_at_one_k_point_ev": 1.631}, "mean_of_all_stacks": {"electron_barrier_ev": 1.381, "hole_barrier_ev": 4.11, "percent_with_a_gap": 100.0}, "partly_crystallised": false, "strongest_bragg_peak_of_the_cations": 0.289, "closest_pair_across_without_hydrogen": {"atoms": "S–O", "angstrom": 2.86}, "hydrogens_on_no_anion": 0, "oxygens_with_two_or_more_hydrogens": 1, "quench_ps": 15.0, "structure_from_learned_potential": {"lattice_angstrom": [[10.97, 0.0, 0.0], [-5.485, 9.5, 0.0], [0.0, 0.0, 26.531]], "sites_fractional": [["W", 0.1602, 0.653, 0.0594], ["S", 0.8271, 0.3193, 0.0007], ["S", 0.8262, 0.3193, 0.1188], ["W", 0.3272, 0.9862, 0.0591], ["S", 0.9929, 0.6531, 0.0006], ["S", 0.9929, 0.6524, 0.1179], ["W", 0.1596, 0.1531, 0.0599], ["S", 0.8253, 0.8193, 0.0025], ["S", 0.8278, 0.8205, 0.1194], ["W", 0.3264, 0.4866, 0.0601], ["S", 0.9925, 0.1527, 0.0017], ["S", 0.9937, 0.1537, 0.1192], ["W", 0.4934, 0.82, 0.0596], ["S", 0.16, 0.4859, 0.001], ["S", 0.1598, 0.4874, 0.1187], ["W", 0.4931, 0.3199, 0.0602], ["S", 0.1594, 0.9867, 0.0006], ["S", 0.1619, 0.9864, 0.1173], ["W", 0.6596, 0.6527, 0.0607], ["S", 0.326, 0.3198, 0.0012], ["S", 0.3258, 0.3197, 0.119], ["W", 0.8266, 0.9867, 0.0605], ["S", 0.4939, 0.6526, 0.0012], ["S", 0.4927, 0.654, 0.1192], ["W", 0.6599, 0.1531, 0.0597], ["S", 0.3268, 0.8194, 0.0003], ["S", 0.3265, 0.8202, 0.1181], ["W", 0.8258, 0.4854, 0.0596], ["S", 0.4934, 0.1542, 0.0011], ["S", 0.4929, 0.1524, 0.1187], ["W", 0.9933, 0.8197, 0.0597], ["S", 0.6593, 0.4871, 0.0012], ["S", 0.6603, 0.4862, 0.1191], ["W", 0.9933, 0.3197, 0.0601], ["S", 0.6613, 0.9868, 0.0008], ["S", 0.6591, 0.9867, 0.1188], ["O", 0.0849, 0.9516, 0.3098], ["O", 0.7594, 0.902, 0.37], ["O", 0.2181, 0.1808, 0.7688], ["P", 0.7743, 0.9818, 0.4175], ["O", 0.9065, 0.2007, 0.6821], ["P", 0.9857, 0.4844, 0.7523], ["O", 0.3651, 0.7279, 0.7335], ["O", 0.0756, 0.2646, 0.3758], ["O", 0.3788, 0.8414, 0.4599], ["P", 0.8008, 0.0899, 0.8389], ["O", 0.9088, 0.3097, 0.2562], ["O", 0.1949, 0.3963, 0.8082], ["O", 0.0777, 0.9937, 0.2174], ["O", 0.5203, 0.2145, 0.6151], ["O", 0.4647, 0.5735, 0.7069], ["O", 0.9289, 0.1241, 0.807], ["Zr", 0.6099, 0.1418, 0.3662], ["O", 0.2526, 0.8131, 0.5601], ["Zr", 0.2041, 0.9396, 0.3668], ["Zr", 0.9629, 0.6782, 0.4677], ["P", 0.0603, 0.5731, 0.378], ["Zr", 0.4857, 0.5793, 0.5684], ["P", 0.2951, 0.2598, 0.4957], ["O", 0.862, 0.9113, 0.2702], ["Zr", 0.5907, 0.4021, 0.6584], ["O", 0.5619, 0.1492, 0.8898], ["O", 0.5184, 0.6326, 0.4828], ["Zr", 0.9253, 0.383, 0.6316], ["O", 0.947, 0.9722, 0.7391], ["O", 0.1021, 0.3041, 0.8986], ["Zr", 0.3093, 0.9532, 0.4998], ["Zr", 0.6003, 0.3063, 0.4776], ["O", 0.1687, 0.2589, 0.4626], ["O", 0.5017, 0.114, 0.5017], ["O", 0.7479, 0.203, 0.5962], ["P", 0.0234, 0.0057, 0.2699], ["O", 0.7144, 0.0614, 0.2389], ["O", 0.7109, 0.2906, 0.6754], ["O", 0.934, 0.0657, 0.4361], ["O", 0.5631, 0.0256, 0.6525], ["O", 0.3978, 0.091, 0.7607], ["Zr", 0.095, 0.3536, 0.2971], ["O", 0.3296, 0.3678, 0.5364], ["O", 0.3018, 0.898, 0.2958], ["P", 0.2281, 0.3978, 0.8644], ["O", 0.2977, 0.0842, 0.8416], ["O", 0.3232, 0.687, 0.3197], ["O", 0.9881, 0.5088, 0.6954], ["O", 0.1249, 0.787, 0.2174], ["O", 0.9059, 0.7251, 0.7498], ["O", 0.1862, 0.4588, 0.2364], ["P", 0.3361, 0.4454, 0.6778], ["O", 0.3129, 0.4592, 0.3237], ["P", 0.7814, 0.5142, 0.5497], ["O", 0.2452, 0.1086, 0.5123], ["O", 0.7769, 0.6968, 0.4557], ["O", 0.7919, 0.1239, 0.3242], ["O", 0.3272, 0.4936, 0.6256], ["P", 0.6815, 0.7348, 0.4862], ["O", 0.9616, 0.9748, 0.912], ["O", 0.6905, 0.5165, 0.7205], ["O", 0.8354, 0.1855, 0.8833], ["O", 0.7607, 0.7251, 0.892], ["O", 0.5517, 0.6846, 0.3074], ["O", 0.1094, 0.6279, 0.4991], ["O", 0.6594, 0.3037, 0.4095], ["P", 0.0878, 0.1718, 0.4135], ["O", 0.5976, 0.5525, 0.6206], ["O", 0.7046, 0.7512, 0.5418], ["O", 0.1091, 0.603, 0.7804], ["O", 0.3413, 0.3546, 0.8752], ["O", 0.9331, 0.5414, 0.412], ["P", 0.9785, 0.1541, 0.64], ["O", 0.1693, 0.5582, 0.41], ["P", 0.7773, 0.573, 0.7676], ["P", 0.8559, 0.8796, 0.8764], ["O", 0.8107, 0.4311, 0.508], ["P", 0.6297, 0.1772, 0.6334], ["O", 0.658, 0.2258, 0.2924], ["Zr", 0.0565, 0.2197, 0.7453], ["Zr", 0.6841, 0.9046, 0.2931], ["O", 0.1537, 0.087, 0.3975], ["O", 0.8649, 0.0096, 0.6194], ["Zr", 0.3016, 0.6569, 0.8111], ["Zr", 0.4766, 0.0437, 0.8293], ["O", 0.4777, 0.8377, 0.2502], ["P", 0.4929, 0.7088, 0.7368], ["O", 0.5246, 0.9266, 0.3355], ["Zr", 0.3372, 0.6529, 0.4553], ["O", 0.1178, 0.7269, 0.362], ["O", 0.2944, 0.5546, 0.8786], ["O", 0.3645, 0.8415, 0.8397], ["O", 0.9614, 0.3412, 0.7643], ["O", 0.0215, 0.2747, 0.6018], ["O", 0.0212, 0.4749, 0.3337], ["Zr", 0.6587, 0.9104, 0.6425], ["P", 0.4128, 0.6113, 0.3361], ["O", 0.628, 0.4709, 0.5342], ["O", 0.7926, 0.4705, 0.6038], ["P", 0.267, 0.0813, 0.7852], ["O", 0.6708, 0.0683, 0.8092], ["P", 0.4022, 0.8423, 0.2968], ["O", 0.628, 0.8267, 0.7132], ["O", 0.2052, 0.4049, 0.7085], ["O", 0.9339, 0.8658, 0.8264], ["O", 0.0872, 0.559, 0.5918], ["O", 0.3027, 0.6162, 0.5362], ["O", 0.896, 0.6675, 0.5414], ["O", 0.7063, 0.5792, 0.8132], ["O", 0.442, 0.6414, 0.3921], ["O", 0.5019, 0.6819, 0.7928], ["O", 0.5278, 0.7651, 0.6028], ["P", 0.1853, 0.6518, 0.5507], ["O", 0.095, 0.1499, 0.6684], ["P", 0.9766, 0.879, 0.7703], ["O", 0.7506, 0.9288, 0.8569], ["O", 0.7103, 0.0753, 0.4191], ["O", 0.1313, 0.8627, 0.4494], ["O", 0.0666, 0.1591, 0.2776], ["O", 0.8524, 0.4849, 0.7765], ["O", 0.7029, 0.8788, 0.4634], ["O", 0.3883, 0.339, 0.6788], ["O", 0.4026, 0.0589, 0.3817], ["O", 0.1369, 0.9237, 0.7713], ["P", 0.7701, 0.1888, 0.274], ["O", 0.4198, 0.3085, 0.4591], ["H", 0.1839, 0.8165, 0.2476], ["H", 0.2853, 0.5146, 0.23], ["H", 0.0625, 0.687, 0.2197], ["H", 0.0856, 0.9065, 0.2139], ["H", 0.6602, 0.1835, 0.8983], ["H", 0.727, 0.6576, 0.8623], ["H", 0.3135, 0.256, 0.8693], ["H", 0.9983, 0.265, 0.8904]]}, "structure_after_r2scan": {"lattice_angstrom": [[10.97, 0.0, 0.0], [-5.485, 9.5, 0.0], [0.0, 0.0, 26.531]], "sites_fractional": [["W", 0.1045, 0.5954, 0.0625], ["S", 0.7709, 0.2617, 0.0037], ["S", 0.7703, 0.2618, 0.122], ["W", 0.2716, 0.928, 0.0622], ["S", 0.9372, 0.5944, 0.0031], ["S", 0.9373, 0.595, 0.1214], ["W", 0.104, 0.0951, 0.0621], ["S", 0.7702, 0.7621, 0.0038], ["S", 0.7717, 0.7622, 0.1218], ["W", 0.2706, 0.4282, 0.0625], ["S", 0.9372, 0.0966, 0.0038], ["S", 0.9383, 0.0953, 0.1221], ["W", 0.4378, 0.7616, 0.0624], ["S", 0.1038, 0.4286, 0.0036], ["S", 0.1041, 0.4289, 0.1217], ["W", 0.4372, 0.2615, 0.0627], ["S", 0.1052, 0.9284, 0.003], ["S", 0.1044, 0.9274, 0.1198], ["W", 0.6042, 0.595, 0.0628], ["S", 0.271, 0.2617, 0.0033], ["S", 0.2701, 0.2612, 0.1217], ["W", 0.7713, 0.9292, 0.0628], ["S", 0.4378, 0.5947, 0.0034], ["S", 0.4371, 0.5949, 0.1219], ["W", 0.6039, 0.095, 0.0627], ["S", 0.2713, 0.7613, 0.003], ["S", 0.2717, 0.7617, 0.1216], ["W", 0.7704, 0.4282, 0.0626], ["S", 0.4376, 0.0952, 0.0035], ["S", 0.437, 0.0946, 0.1219], ["W", 0.9373, 0.7614, 0.062], ["S", 0.6038, 0.4284, 0.0034], ["S", 0.6039, 0.4281, 0.1219], ["W", 0.9375, 0.262, 0.063], ["S", 0.6047, 0.9289, 0.0033], ["S", 0.604, 0.928, 0.1217], ["O", 0.0843, 0.9577, 0.3152], ["O", 0.7726, 0.9151, 0.3672], ["O", 0.244, 0.2028, 0.7682], ["P", 0.7893, 0.9953, 0.4148], ["O", 0.93, 0.2199, 0.6829], ["P", 0.0071, 0.504, 0.7511], ["O", 0.3865, 0.7526, 0.731], ["O", 0.0846, 0.2772, 0.375], ["O", 0.383, 0.8557, 0.4593], ["P", 0.822, 0.1134, 0.8388], ["O", 0.9278, 0.3229, 0.2558], ["O", 0.2133, 0.4077, 0.8059], ["O", 0.1092, 0.0092, 0.2227], ["O", 0.5292, 0.2188, 0.6192], ["O", 0.4911, 0.6016, 0.7063], ["O", 0.944, 0.1379, 0.8047], ["Zr", 0.6253, 0.1551, 0.3629], ["O", 0.2577, 0.8257, 0.56], ["Zr", 0.2188, 0.9544, 0.3671], ["Zr", 0.9748, 0.6911, 0.4643], ["P", 0.0762, 0.5835, 0.3783], ["Zr", 0.501, 0.6072, 0.5682], ["P", 0.3072, 0.2794, 0.4953], ["O", 0.8782, 0.9324, 0.2674], ["Zr", 0.6078, 0.4194, 0.6543], ["O", 0.5855, 0.1732, 0.8932], ["O", 0.5312, 0.6484, 0.4828], ["Zr", 0.935, 0.3914, 0.6325], ["O", 0.9804, 0.0004, 0.736], ["O", 0.1249, 0.3124, 0.8953], ["Zr", 0.3166, 0.9691, 0.5007], ["Zr", 0.6087, 0.3155, 0.4732], ["O", 0.1791, 0.2759, 0.4623], ["O", 0.5098, 0.1264, 0.5005], ["O", 0.7417, 0.1757, 0.6055], ["P", 0.04, 0.0194, 0.2717], ["O", 0.7267, 0.0762, 0.2369], ["O", 0.7258, 0.3052, 0.6773], ["O", 0.9488, 0.0744, 0.434], ["O", 0.5617, 0.0332, 0.6666], ["O", 0.4163, 0.1065, 0.7622], ["Zr", 0.1172, 0.3702, 0.296], ["O", 0.3433, 0.3899, 0.535], ["O", 0.308, 0.9068, 0.2963], ["P", 0.2478, 0.4147, 0.8623], ["O", 0.3263, 0.116, 0.8436], ["O", 0.3351, 0.6999, 0.3189], ["O", 0.0081, 0.5218, 0.6934], ["O", 0.0951, 0.7679, 0.2243], ["O", 0.9359, 0.7516, 0.7458], ["O", 0.2147, 0.4767, 0.2382], ["P", 0.3603, 0.4731, 0.6785], ["O", 0.3287, 0.4741, 0.3293], ["P", 0.792, 0.5124, 0.5455], ["O", 0.2575, 0.1289, 0.513], ["O", 0.7866, 0.7061, 0.4532], ["O", 0.8032, 0.1347, 0.3221], ["O", 0.3488, 0.5202, 0.6261], ["P", 0.6952, 0.7483, 0.4841], ["O", 0.9659, 0.9644, 0.9103], ["O", 0.7328, 0.5494, 0.7087], ["O", 0.8657, 0.2132, 0.8821], ["O", 0.7479, 0.7293, 0.8846], ["O", 0.5635, 0.6988, 0.3063], ["O", 0.1213, 0.6414, 0.4973], ["O", 0.6727, 0.3171, 0.4057], ["P", 0.1026, 0.1876, 0.4127], ["O", 0.6132, 0.5678, 0.6156], ["O", 0.7236, 0.7665, 0.5394], ["O", 0.1316, 0.6246, 0.7776], ["O", 0.3704, 0.3852, 0.8733], ["O", 0.9462, 0.5471, 0.4119], ["P", 0.0023, 0.1738, 0.6404], ["O", 0.1828, 0.5645, 0.4103], ["P", 0.8024, 0.599, 0.7595], ["P", 0.8554, 0.8846, 0.874], ["O", 0.8191, 0.4255, 0.5055], ["P", 0.6313, 0.1777, 0.642], ["O", 0.6766, 0.2434, 0.2905], ["Zr", 0.0829, 0.2432, 0.7471], ["Zr", 0.6963, 0.918, 0.2897], ["O", 0.1777, 0.1107, 0.3977], ["O", 0.8902, 0.0272, 0.6213], ["Zr", 0.3257, 0.6854, 0.8102], ["Zr", 0.5019, 0.0716, 0.8326], ["O", 0.4861, 0.8519, 0.2488], ["P", 0.5175, 0.7395, 0.7348], ["O", 0.536, 0.9397, 0.3338], ["Zr", 0.35, 0.67, 0.4552], ["O", 0.1349, 0.7404, 0.3669], ["O", 0.305, 0.5716, 0.8747], ["O", 0.3864, 0.8666, 0.8393], ["O", 0.9803, 0.361, 0.7647], ["O", 0.0322, 0.2901, 0.6009], ["O", 0.0404, 0.4927, 0.3322], ["Zr", 0.6823, 0.948, 0.6401], ["P", 0.4277, 0.629, 0.3368], ["O", 0.641, 0.4756, 0.5308], ["O", 0.7992, 0.4655, 0.5998], ["P", 0.2903, 0.104, 0.7876], ["O", 0.6934, 0.0977, 0.8096], ["P", 0.4115, 0.8552, 0.2957], ["O", 0.6516, 0.8549, 0.7098], ["O", 0.2293, 0.431, 0.7091], ["O", 0.9233, 0.8734, 0.8208], ["O", 0.0937, 0.5688, 0.5898], ["O", 0.3157, 0.6357, 0.5365], ["O", 0.9059, 0.6662, 0.538], ["O", 0.7142, 0.5973, 0.8009], ["O", 0.4615, 0.6707, 0.3923], ["O", 0.5281, 0.716, 0.7911], ["O", 0.553, 0.7976, 0.6002], ["P", 0.1933, 0.6651, 0.5498], ["O", 0.1262, 0.18, 0.6662], ["P", 0.9967, 0.9022, 0.7695], ["O", 0.7629, 0.9527, 0.8581], ["O", 0.7271, 0.0905, 0.4168], ["O", 0.1406, 0.881, 0.4505], ["O", 0.0886, 0.1746, 0.2794], ["O", 0.8739, 0.5094, 0.773], ["O", 0.7162, 0.8913, 0.4606], ["O", 0.4128, 0.3665, 0.6789], ["O", 0.4176, 0.0735, 0.3806], ["O", 0.1546, 0.9455, 0.7791], ["P", 0.7868, 0.2039, 0.2719], ["O", 0.4298, 0.324, 0.4579], ["H", 0.154, 0.7806, 0.2532], ["H", 0.301, 0.5289, 0.2196], ["H", 0.0354, 0.6687, 0.2177], ["H", 0.0986, 0.9138, 0.2173], ["H", 0.6792, 0.2086, 0.9071], ["H", 0.7192, 0.6675, 0.854], ["H", 0.3444, 0.286, 0.873], ["H", 0.0195, 0.2803, 0.8899]]}, "definitions": "The barrier for holes is the channel's valence edge less the insulator's, and that for electrons is the insulator's conduction edge less the channel's. By our own rule, the glass's valence edge passes over one filled level for every 20 anions, which in oxides usually puts it 0.2 to 0.7 eV under the highest, and with nitrogen can put it further. Its conduction edge passes over up to as many empty levels that are spread over fewer than ten atoms.", "run_times": ["r²SCAN and HSE06 on the channel in our DFT code, 2 runs (3 to 12 atoms): 22 to 28 s each on 16 vCPUs (AMD EPYC, Intel Xeon).", "melt, quench and vibrations of the glass with PET-MAD, 6 runs (99 atoms): 1,820 to 2,513 s each on 4 vCPUs (AMD EPYC).", "r²SCAN relaxation of the glass in our DFT code, 6 runs (99 atoms): 142 to 941 s each on 16 vCPUs (AMD EPYC, Intel Xeon).", "levels of the glass in our DFT code, once with HSE06 and twice with dielectric-dependent PBE0, 6 runs (99 atoms): 174 to 318 s each on 16 vCPUs (AMD EPYC).", "melt and quench of the film with PET-MAD, 16 runs (134 atoms): 1,453 to 2,413 s each on 4 vCPUs (AMD EPYC, Intel Xeon).", "relaxation of the sheet on the film with PET-MAD and D3, 16 runs (170 atoms): 520 to 1,025 s each on 4 vCPUs (AMD EPYC).", "r²SCAN+rVV10 relaxation of the stack in our DFT code, 16 runs (170 atoms): 60 to 242 s each on 16 vCPUs (AMD EPYC, Intel Xeon)."]}